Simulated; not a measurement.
{"formula": "K2BaI4", "space_group": "C2/m", "property": "refractive index and optical absorption", "method": {"name": "r²SCAN+rVV10 by independent particles, moved to HSE06's gap, without excitons, local fields, phonons or spin–orbit coupling", "program": "dft", "known_error": "In our tests on 54 crystals with direct gaps over 1.2 eV, it missed the refractive index measured below the gap by 3% on average, while Abbe numbers were about a quarter too high, and absorption near the edge was often only half the measured."}, "notes": ["If p, d or f levels of I form a band edge, spin–orbit coupling mixes them, which can brighten a weak or forbidden transition, though not one that parity forbids, and can shrink the spread between polarisations.", "The onsets rest on HSE06's gap, which is too narrow in such halides, and leave out excitons, which lower a real edge and so take back part of that error. In our tests on five, that gap lay from 1.5 eV under the measured edge of absorption to 0.3 above it.", "Coordinates of k are in the reciprocal axes of the conventional cell.", "The remaining notes are on the crystal's structure and ground state.", "The gap of a halide in r²SCAN+rVV10 is typically 25 to 35% too narrow, by our tests.", "With spin–orbit coupling a gap in r²SCAN+rVV10 is usually too narrow, so it needn't be nearer the real one than the gap without."], "caution": "Some of these results are doubtful; see the notes after them.", "values": {"refractive_index_at_long_wavelengths": 1.75, "electronic_permittivity": 3.07, "refractive_index_at_589_nm": 1.79, "refractive_index_at_589_nm_by_polarisation": {"at 21° from a": 1.78, "along b": 1.79, "at 46° from c": 1.81}, "birefringence_at_long_wavelengths": 0.034, "birefringence_at_589_nm": 0.038, "abbe_number": 25, "onset_of_direct_absorption_at_1_per_μm_eV": 4.82, "onset_above_band_gap_eV": 0.32, "onset_of_direct_absorption_at_10_per_μm_eV": 5.42, "direct_absorption_at_589_nm_per_μm": 0, "efficiency_of_an_ideal_solar_cell_0.5_μm_thick_by_direct_absorption_percent": 0.0}, "structure": {"cell": {"a": 16.835, "b": 5.012, "c": 8.989, "beta": 115.5}, "sites": [["K", "4i", 0.2929, 0, 0.3101], ["Ba", "2a", 0, 0, 0], ["I", "4i", 0.1108, 0, 0.4139], ["I", "4i", 0.3533, 0, 0.9804]], "relaxed_in": "r²SCAN+rVV10", "starting_structure": "a calculated one from the Alexandria database"}, "ground_state": {"method": "r²SCAN+rVV10", "program": "dft", "energy_above_hull_meV_per_atom": 78, "magnetic_order": "none"}, "notes_on_the_results": {"notes": ["Every transition is moved up by 0.61 eV, which makes the least direct gap 4.64 eV, as in HSE06. The band gap in HSE06 is 4.51 eV, and without phonons nothing is absorbed between the two.", "The transition across r²SCAN+rVV10's least direct gap, at the zone-boundary point k = (1, 0, 0), is forbidden or nearly so: its Kane energy 2|p|²/m is under 0.01 eV. The first transition at that point whose mean Kane energy is 1 eV or more lies 0.86 eV higher.", "Some polarisation reaches 1 per μm at 4.76 eV, and at 5.12 eV all of them do, a spread of 0.36 eV. The first polarisation lies at 5° from c and the last at 38° from c, 42° apart. In between, the strongest absorption falls back to 1.3 per μm, at 4.99 eV.", "Up to 12 eV, the mean ε₂, smoothed by 0.1 eV, has a peak of 5.8 at 7.6 eV.", "Spin–orbit coupling, which is left out, narrows the least direct gap by 0.20 eV, and may move the onsets by as much."]}, "run_times": {"this_property": ["HSE06 single point with band energies (7 atoms, 16 k-points, bands at 6 k-points): 12 s on 16 vCPUs (Intel Xeon).", "r²SCAN+rVV10 single point with independent-particle optics (7 atoms, 60 k-points, 30-point k-mesh for the optics, 109 bands, k·p interpolation between the k-points): 82 s on 4 vCPUs (Intel Xeon).", "r²SCAN+rVV10 single point with independent-particle optics (7 atoms, 60 k-points, 1 k-point for the optics, 30 empty bands): 40 s on 4 vCPUs (Intel Xeon).", "Together these used 11 vCPU-minutes."]}}